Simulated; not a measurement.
{"formula": "AlTeBr", "space_group": "C2/m", "property": "Bader charges", "method": {"name": "r²SCAN+rVV10, with Bader's analysis of the density", "program": "our DFT code", "known_error": "In our tests on over 100 crystals, our DFT code's and VASP's mean charges of an element differed by 0.01 e in the median, and by about 0.3 e at most, in perchlorates, where our DFT code's match a calculation with all the electrons."}, "notes": ["A Bader charge is not an oxidation state: in a salt it's usually smaller, and in an alloy it also counts how the atoms share the space.", "Our own script averages the atoms' charges, and gives any maximum of the density on a bond between two like atoms of a non-metal or metalloid to those atoms.", "The values leave out spin–orbit coupling.", "The remaining notes are on the crystal's structure and ground state.", "The gap in r²SCAN+rVV10 is typically 20 to 30% too narrow, by our tests.", "With spin–orbit coupling a gap in r²SCAN+rVV10 is usually too narrow, so it needn't be nearer the real one than the gap without."], "caution": "The crystal's structure or ground state is in some doubt; see the notes after the results.", "values": {"mean_charges_e": {"Al": 2.12, "Te": -1.32, "Br": -0.79}, "mean_basin_volumes_Å3": {"Al": 7.2, "Te": 50.3, "Br": 41.8}}, "structure": {"cell": {"a": 15.262, "b": 4.056, "c": 6.439, "beta": 93.24}, "sites": [["Al", "4i", 0.1672, 0, 0.0401], ["Te", "4i", 0.3289, 0, 0.2245], ["Br", "4i", 0.0613, 0, 0.2737]], "relaxed_in": "r²SCAN+rVV10", "starting_structure": "a calculated one from the Open Quantum Materials Database"}, "ground_state": {"method": "r²SCAN+rVV10", "program": "our DFT code", "energy_above_hull_meV_per_atom": 17, "magnetic_order": "none"}, "notes_on_the_results": {"notes": ["The remaining notes are on the crystal's structure and ground state.", "The crystal's relaxation moved far from the starting structure.", "The crystal lies 17 meV per atom above another structure of this formula, one from Alexandria in space group Pnnm."]}, "run_times": {"this_property": ["Our DFT code, r²SCAN+rVV10 single point with Bader charges (6 atoms, 200 k-points): 18 s on 4 vCPUs (AMD EPYC)."]}}